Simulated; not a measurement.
{"formula": "Cs2Hg6S7", "space_group": "P4_2nm", "property": "relaxed structure and ground state", "method": {"name": "PBEsol", "program": "VASP 6.6.1", "in_general": "The crystal is relaxed with density functional theory in VASP, a plane-wave PAW code, using PBEsol, a GGA functional, with spin. DFT starts from a learned potential's guess (PET-MAD or PET-OMat) where that lies near the starting structure, and from the starting structure too where the guess goes far. A few collinear magnetic orders are tried wherever a moment survives, and the relaxation keeps the starting symmetry unless such an order lowers it. All this is at 0 K, for perfectly ordered crystals, without zero-point energy, spin–orbit coupling, a Hubbard U or long-range dispersion forces. VASP gives the energies, forces and stresses, and our own optimiser moves the atoms and the cell, with the stress corrected for the finite cutoff."}, "values": {"volume_Å3_per_atom": 27.01, "density_g_per_cm3": 6.94, "formation_energy_eV_per_atom": -0.459, "band_gap_eV": 0.63, "least_direct_gap_eV": 0.63, "magnetic_order": "none"}, "structure": {"cell": {"a": 13.96, "c": 4.157}, "sites": [["Cs", "4c", 0.1703, 0.1703, 0], ["Hg", "4c", 0.4012, 0.4012, 0.0899], ["Hg", "8d", 0.0748, 0.6535, 0.0058], ["S", "2a", 0, 0, 0.2655], ["S", "4c", 0.3178, 0.3178, 0.4992], ["S", "8d", 0.0214, 0.3064, 0.5053]], "relaxed_in": "PBEsol", "starting_structure": "a measured one from the Crystallography Open Database", "before_relaxation": {"space_group": "P4_2nm", "cell": {"a": 14.063, "c": 4.189}, "sites": [["Cs", "4c", 0.1689, 0.1689, 0], ["Hg", "4c", 0.4008, 0.4008, 0.1013], ["Hg", "8d", 0.0741, 0.6525, 0.0085], ["S", "2a", 0, 0, 0.2851], ["S", "4c", 0.3172, 0.3172, 0.5038], ["S", "8d", 0.0207, 0.308, 0.5071]]}}, "measured": ["Measured at 215 K: a = 14.063 Å and c = 4.189 Å (Bugaris and Ibers, Acta Crystallographica E, 2008; COD 2219453). The relaxed volume is 2.2% smaller. In the measured cell, the relaxed fractional coordinates put every atom within 0.07 Å of its measured place."], "notes_on_the_results": {"notes": ["Relaxed Cs₂Hg₆S₇: space group P4_2nm, 30 atoms in the primitive cell, 27.01 Å³ per atom, 6.94 g/cm³", "Neighbours: Cs has 7 S at 3.49 to 3.58 Å. Hg1 has 3 S (2 at 2.37 and 1 at 2.96 Å, the nearest two 169° apart) [HgS₃, flat, with angles of 89, 102 and 169°; 3 more S at 3.37 to 3.42 Å]. Hg2 has 4 S (1 at 2.48, 2 at 2.54 and 1 at 2.74 Å) [HgS₄, with angles of 96, 105, 110 and 121°]. S1 has 2 Hg at 2.37 Å (111° apart) and 2 Cs at 3.54 Å. S2 has 4 Hg (1 at 2.37, 2 at 2.74 and 1 at 2.96 Å) and 2 Cs at 3.58 Å. S3 has 3 Hg (1 at 2.48 and 2 at 2.54 Å) and 2 Cs at 3.49 and 3.51 Å. The shortest Hg–Hg distance is 3.88 Å.", "Formation energy: −0.459 eV per atom, from bcc Cs (space group Im-3m), solid Hg (space group R-3m) and orthorhombic S₈ (space group Fddd).", "Magnetism: no moments survive from a start with parallel spins.", "Band gap (PBEsol): 0.63 eV, direct, at Γ."]}, "run_times": {"this_calculation": ["VASP, PBEsol single point, 2 runs (30 atoms): 2.9 min (6 k-points, spin-polarised, light settings) and 5.1 min (32 k-points) on 32 vCPUs (AMD EPYC).", "The learned potential PET-OMat, finite-difference Hessian to precondition DFT's relaxation (30 atoms): 12 s on 4 vCPUs (AMD EPYC).", "VASP, PBEsol relaxation (30 atoms, 12 k-points, 4 steps): 9.9 min on 32 vCPUs (AMD EPYC).", "VASP, PBEsol single point with band energies (30 atoms, 32 k-points, bands at 68 k-points): 18 min on 32 vCPUs (AMD EPYC).", "Together these used 19 vCPU-hours."]}}